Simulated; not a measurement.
{"formula": "LiSeH", "space_group": "Ama2", "property": "refractive index and optical absorption", "method": {"name": "r²SCAN by independent particles, moved to HSE06's gap, without excitons, local fields, phonons or spin–orbit coupling", "program": "dft", "known_error": "In our tests on 54 crystals with direct gaps over 1.2 eV, it missed the refractive index measured below the gap by 3% on average, while Abbe numbers were about a quarter too high, and absorption near the edge was often only half the measured."}, "notes": ["The onsets share the error of HSE06's gap. In our tests on 150 semiconductors to which it gave 1 to 4 eV, HSE06 missed the measured gap by 0.3 eV on average, and was up to about 1 eV too narrow in ionic ones.", "The remaining notes are on the crystal's structure and ground state.", "The gap in r²SCAN is typically 20 to 30% too narrow, by our tests."], "values": {"refractive_index_at_long_wavelengths": 1.83, "electronic_permittivity": 3.36, "refractive_index_at_589_nm": 1.88, "refractive_index_at_589_nm_by_polarisation": {"along a": 1.85, "along b": 1.89, "along c": 1.89}, "birefringence_at_long_wavelengths": 0.05, "birefringence_at_589_nm": 0.047, "abbe_number": 26, "onset_of_direct_absorption_at_1_per_μm_eV": 3.95, "onset_above_band_gap_eV": 0.18, "onset_of_direct_absorption_at_10_per_μm_eV": 5.93, "direct_absorption_at_589_nm_per_μm": 0, "efficiency_of_an_ideal_solar_cell_0.5_μm_thick_by_direct_absorption_percent": 0.2}, "structure": {"cell": {"a": 6.378, "b": 5.915, "c": 5.836}, "sites": [["Li", "4a", 0, 0, 0], ["H", "4b", 0.25, 0.0678, 0.4433], ["Se", "4b", 0.25, 0.2396, 0.2623]], "relaxed_in": "r²SCAN", "starting_structure": "a calculated one, made by putting other elements into a structure from the Materials Project or the Crystallography Open Database and relaxing it with the learned potential PET-OMat"}, "ground_state": {"method": "r²SCAN", "program": "dft", "energy_above_hull_meV_per_atom": 0, "magnetic_order": "none"}, "notes_on_the_results": {"notes": ["Every transition is moved up by 0.60 eV, which makes the least direct gap 3.77 eV, as in HSE06. That is also its band gap.", "The transition across r²SCAN's least direct gap, at Γ, is allowed: its Kane energy 2|p|²/m is 1.16 eV, as a mean over polarisations (3.5 along a, 0.00 along b and 0.00 along c).", "Some polarisation reaches 1 per μm at 3.79 eV, and at 4.61 eV all of them do, a spread of 0.82 eV. By axis, it is first reached at 3.79 eV along a, 4.54 eV along b and 4.61 eV along c.", "Up to 11 eV, the mean ε₂, smoothed by 0.1 eV, has a peak of 10 at 7.7 eV."]}, "run_times": {"this_property": ["HSE06 single point with band energies (6 atoms, 75 k-points, bands at 2 k-points): 5 s on 16 vCPUs (AMD EPYC).", "r²SCAN single point with independent-particle optics (6 atoms, 150 k-points, 75-point k-mesh for the optics, 43 bands, k·p interpolation between the k-points): 16 s on 4 vCPUs (Intel Xeon).", "r²SCAN single point with independent-particle optics (6 atoms, 150 k-points, 1 k-point for the optics, 12 empty bands): 6 s on 4 vCPUs (Intel Xeon).", "Together these used 2.8 vCPU-minutes."]}}